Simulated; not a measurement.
{"formula": "Hg2Ge2AsP3", "space_group": "C2", "property": "surface energy and work function", "of": {"face": "(1 0 0)", "termination": "half a plane of P, with HgGe at 1.34 Å beneath it as cut"}, "method": {"name": "r²SCAN on a slab", "program": "dft", "known_error": "In our r²SCAN tests, work functions were 0.2 eV too low on average and up to 0.7 (37 faces of 16 crystals), and five elements' mean surface energies within 21% of measurement; compounds' are untested."}, "notes": ["The surface stress is rough: in our test on one face of a metal, it went from 0.8 to 1.9 N/m with the mesh and the thickness.", "The cut leaves half of one plane on each side, and a face that ends in a whole plane can have very different values.", "The cut breaks 6.0 Ge–P (2.35 to 2.36 Å) and 6.0 Hg–P (2.55 to 2.56 Å) bonds per nm², for the two new faces together.", "The slab is bare and stoichiometric. A learned potential (PET-OMat) chose its cut and starting positions, from which r²SCAN relaxed it. A reconstruction may have been missed, and no other thickness was tried.", "The values leave out spin–orbit coupling.", "The remaining notes are on the crystal's structure and ground state.", "The ground state's two gaps alone don't show whether spin–orbit coupling has inverted the bands."], "caution": "Some of these results are doubtful; see the notes after them.", "values": {"surface_energy_J_per_m2": 0.66, "work_function_eV": null, "tensile_surface_stress_averaged_over_directions_N_per_m": 1.1, "outer_atoms_move_out_from_slab_middle_A": {"P": 0.1}}, "structure": {"cell": {"a": 12.421, "b": 5.773, "c": 5.803, "beta": 117.37}, "sites": [["Hg", "4c", 0.1303, 0, 0.8684], ["Ge", "4c", 0.1263, 0.4854, 0.38], ["As", "2a", 0, 0.7164, 0], ["P", "2b", 0, 0.2701, 0.5], ["P", "4c", 0.2494, 0.2365, 0.282]], "relaxed_in": "r²SCAN", "starting_structure": "a calculated one from the Open Quantum Materials Database", "slab": {"atoms": 48, "thickness_A": 16.5, "surface_cell": {"a": 5.77, "b": 11.61, "gamma": 90.0}}}, "ground_state": {"method": "r²SCAN", "program": "dft", "energy_above_hull_meV_per_atom": 22, "magnetic_order": "none"}, "notes_on_the_results": {"notes": ["The crystal has next to no gap, but the slab has one of 0.98 eV, and its Fermi level is taken at the middle of that. So its levels are unreliable, and aren't given as values.", "Relaxing forms new P–P bonds of 2.25 Å.", "It moves Ge atoms by up to 1.0 Å, so the values are of a face that has rearranged, and may no longer end as it was cut.", "Another cut of this face gives 0.79 J/m², as the mean of its two sides.", "The remaining notes are on the crystal's structure and ground state.", "In r²SCAN, a gap as narrow as this crystal's is often half the real one, or less."]}, "run_times": {"this_property": ["The learned potential PET-OMat, first guess at the structure, which DFT may not use (8 atoms): 12 s on 4 vCPUs (AMD EPYC).", "The learned potential PET-OMat, screening and relaxations of candidate slabs, 3 runs (at most 112 atoms): from 78 s (1 face) to 4.3 min (15 faces) on 16 vCPUs (AMD EPYC), summing to 7.0 min.", "r²SCAN relaxation in a fixed cell, 8 runs (cell with vacuum): from 64 s (24 atoms, 42 k-points, 6 steps) to 3.0 min (48 atoms, 28 k-points, 11 steps) on 16 vCPUs (AMD EPYC), summing to 15 min.", "r²SCAN single point, 16 runs: from 31 s (8 atoms, 1,040 k-points) to 2.0 min (48 atoms, 48 k-points, cell with vacuum) on 16 vCPUs (AMD EPYC), summing to 18 min.", "r²SCAN single point with band energies, 4 runs (48 atoms, cell with vacuum): from 2.0 min (50 k-points, bands at 18 k-points) to 2.6 min (48 k-points, bands at 17 k-points) on 16 vCPUs (AMD EPYC), summing to 9.3 min.", "Together these used 13 vCPU-hours.", "These runs were for 8 cuts of its faces together."]}}